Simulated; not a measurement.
{"formula": "SrAm2Ti2O7", "space_group": "I4/mmm", "property": "altermagnetism and spin splitting", "method": {"name": "r²SCAN+U (U = 1.4 eV on Ti)", "program": "dft", "known_error": "Its classing of a given order agreed with a second analysis for all 137 antiferromagnets in our tests, so it is as sure as the calculated order and structure."}, "notes": ["These values belong to the calculated collinear order, which may well not be the real one, and another order would have others.", "In the calculated order, spins are opposed in half of the Am–Am pairs at 3.85 Å and in all at 3.92 Å. The real crystal's pattern can be another.", "The values leave out spin–orbit coupling.", "The remaining notes are on the crystal's structure and ground state.", "Nearly all the compounds of Am from which the hull is built are copies of like elements' compounds, so a missing competing phase is likelier than usual.", "A partly filled 5f shell has several states in r²SCAN, and a calculation can end in one that is up to 0.1 eV per atom above the lowest, with another gap and another ranking of the magnetic orders. In our tests against measurement, r²SCAN bound trivalent americium too weakly, by about 0.8 eV for each Am atom, and tetravalent by 0.4. So it can make americium divalent where it really isn't.", "The moments on americium are the spins alone, without the orbital moment. In trivalent americium, the usual kind, the orbital moment cancels the spin, so americium may really have no moment.", "r²SCAN puts the filled 5f levels of americium too high and the empty ones too low, which can close a gap.", "r²SCAN+U can choose the wrong magnetic order, or give one to a crystal that really has none."], "caution": "The crystal's structure or ground state is in some doubt; see the notes after the results.", "structure": {"cell": {"a": 3.919, "c": 20.02}, "sites": [["Sr", "2a", 0, 0, 0], ["Am", "4e", 0, 0, 0.1833], ["Ti", "4e", 0, 0, 0.4009], ["O", "2b", 0, 0, 0.5], ["O", "4e", 0, 0, 0.302], ["O", "8g", 0, 0.5, 0.0991]], "relaxed_in": "r²SCAN+U (U = 1.4 eV on Ti)", "starting_structure": "a guess, made by putting other elements into another crystal's structure, with its cell estimated from like compounds, by learned potentials and a fit to DFT's volumes"}, "values": {"is_altermagnet": false, "largest_spin_moment_within_a_sphere_μB": 5.88}, "ground_state": {"method": "r²SCAN+U", "program": "dft", "energy_above_hull_meV_per_atom": 0, "magnetic_order": "antiferromagnetic"}, "notes_on_the_results": {"notes": ["It isn't an altermagnet, since a translation takes one spin's atoms to the other's, which makes the two spins' bands the same at every k-point. None of the orders that were searched is one.", "The remaining notes are on the crystal's structure and ground state.", "The crystal comes out as a metal with its U, which suits insulators: a U favours moments, and an order of charges or orbitals that would open a gap can be missed.", "Spin–orbit coupling takes the ground state's density of states at the Fermi level from 0.14 to 0.35 per eV per atom."]}}